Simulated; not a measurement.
{"material": "amorphous Si₀.₇Nb₀.₃O₁.₈₄N₀.₂ on 4H-SiC", "family": "amorphous insulators on GaN and silicon carbide", "design": {"channel": "4H-SiC", "host": "Si", "guest": "Nb", "share": 0.3, "nitrogen": 0.1}, "what": "one periodic stack of amorphous Si₀.₇Nb₀.₃O₁.₈₄N₀.₂ and 4H-SiC(0001), with two interfaces", "formula": "Nb10C120H24N8O73Si144", "method": "Quenched from the melt with the learned potential PET-MAD, and partly relaxed in r²SCAN with the channel's inner planes held. The barriers use this stack's line-up, HSE06 edges for the channel, and dielectric-dependent PBE0 edges for the vibrating glass. The channel is two mirrored halves, whose backs are capped with hydrogen and face each other across a gap.", "check_against_measurements": {"summary": "Barriers for holes were compared with 18 photoemission values from three groups, mostly of simple oxides on GaN. A change of insulator within one group's values was 0.63 eV off, against 1.03 eV for predicting no change, but among the metal oxides alone it was hardly better than predicting no change. Barriers for electrons failed the same check (1.6 eV off, no better than no change), and oxynitrides, the interface's own dipole and the other properties are unchecked.", "properties": {"barrier for holes": {"bar": "missed, with an error in a change of 0.63 eV, where 0.5 was allowed and predicting no change gives 1.03", "least_change_taken_as_resolved": "0.65 eV"}}, "failed": {"barrier for electrons": "an error in a change of 1.63 eV, against a bar of 0.50 and 1.60 for predicting no change"}}, "known_limit": "Against 12 measured cases on GaN and SiC, ten of this method's conduction edges were within about 0.8 eV, as often high as low. MgO's was about 3 eV too low, and that of an oxide of Al and Ti 1.5 eV too high. So a change in the barrier for electrons between insulators was no better than predicting none.", "caveats": ["By our own rule, a cell is partly crystallised if its cations' strongest Bragg peak is over half a perfect crystal's. Glassy ones have 0.15 to 0.4 of it, and some lie between.", "The hybrid's gaps of these glasses can miss those of real films by about 2 eV either way. Silica's is 9.9 eV against a measured 8.9 (Afanas'ev and Stesmans, 2000), and MgO's barriers on GaN are 2.3 eV for holes and 0.1 for electrons, against a measured 1.2 and 2.8 (Supardan and colleagues, 2019)."], "against_photoemission": "This very pair wasn't compared. In the check's SiO₂ on 4H-SiC, the insulator's conduction edge over the channel's valence edge is 0.13 eV above one group's measured value, and the barrier for holes is 0.88 eV above one group's measured value. Nitrogen moves the valence edge, and this design may miss by another amount.", "quench_ps": 13.8, "partly_crystallised": false, "strongest_bragg_peak_of_the_cations": 0.218, "barriers_ev": {"electrons": 1.109, "holes": 1.673}, "r2scan_gap_at_one_k_point_ev": 2.577, "largest_force_left_ev_angstrom": 0.035, "structure_from_learned_potential": {"lattice_angstrom": [[9.228, 5.328, 0.0], [-9.228, 5.328, 0.0], [0.0, 0.0, 47.4]], "sites_fractional": [["Si", 0.9915, 0.5, 0.5813], ["Si", 0.1655, 0.8348, 0.5768], ["Si", 0.0001, 0.0042, 0.5771], ["Si", 0.172, 0.3404, 0.5803], ["Si", 0.335, 0.6662, 0.5777], ["Si", 0.3299, 0.1657, 0.5757], ["Si", 0.5018, 0.5002, 0.5788], ["Si", 0.6639, 0.8358, 0.5768], ["Si", 0.4955, 0.0023, 0.5773], ["Si", 0.6582, 0.3316, 0.5768], ["Si", 0.833, 0.6685, 0.5765], ["Si", 0.8232, 0.1622, 0.5801], ["C", 0.1629, 0.6638, 0.5666], ["C", 0.3303, 0.9994, 0.5627], ["C", 0.1647, 0.1714, 0.5652], ["C", 0.3355, 0.5009, 0.5645], ["C", 0.4982, 0.8356, 0.5647], ["C", 0.4957, 0.3343, 0.5637], ["C", 0.6653, 0.6683, 0.5648], ["C", 0.8316, 0.0021, 0.5647], ["C", 0.6639, 0.1678, 0.5646], ["C", 0.8296, 0.4993, 0.5651], ["C", 0.9995, 0.8358, 0.5642], ["C", 0.997, 0.3332, 0.5688], ["Si", 0.1655, 0.6654, 0.5256], ["Si", 0.3331, 0.9998, 0.5241], ["Si", 0.1662, 0.1681, 0.525], ["Si", 0.3339, 0.4996, 0.525], ["Si", 0.4996, 0.8336, 0.5248], ["Si", 0.4992, 0.3338, 0.5244], ["Si", 0.6659, 0.6667, 0.5249], ["Si", 0.833, 0.0007, 0.525], ["Si", 0.6664, 0.1668, 0.525], ["Si", 0.8332, 0.4997, 0.5251], ["Si", 0.0, 0.834, 0.5246], ["Si", 0.9994, 0.3334, 0.5265], ["C", 0.1667, 0.5, 0.5119], ["C", 0.3333, 0.8333, 0.5119], ["C", 0.1667, 1.0, 0.5119], ["C", 0.3333, 0.3333, 0.5119], ["C", 0.5, 0.6667, 0.5119], ["C", 0.5, 0.1667, 0.5119], ["C", 0.6667, 0.5, 0.5119], ["C", 0.8333, 0.8333, 0.5119], ["C", 0.6667, 1.0, 0.5119], ["C", 0.8333, 0.3333, 0.5119], ["C", 0.0, 0.6667, 0.5119], ["C", 0.0, 0.1667, 0.5119], ["Si", 0.1667, 0.5, 0.4719], ["Si", 0.3333, 0.8333, 0.4719], ["Si", 0.1667, 1.0, 0.4719], ["Si", 0.3333, 0.3333, 0.4719], ["Si", 0.5, 0.6667, 0.4719], ["Si", 0.5, 0.1667, 0.4719], ["Si", 0.6667, 0.5, 0.4719], ["Si", 0.8333, 0.8333, 0.4719], ["Si", 0.6667, 1.0, 0.4719], ["Si", 0.8333, 0.3333, 0.4719], ["Si", 0.0, 0.6667, 0.4719], ["Si", 0.0, 0.1667, 0.4719], ["C", 0.1667, 0.6667, 0.4586], ["C", 0.3333, 0.0, 0.4586], ["C", 0.1667, 0.1667, 0.4586], ["C", 0.3333, 0.5, 0.4586], ["C", 0.5, 0.8333, 0.4586], ["C", 0.5, 0.3333, 0.4586], ["C", 0.6667, 0.6667, 0.4586], ["C", 0.8333, 0.0, 0.4586], ["C", 0.6667, 0.1667, 0.4586], ["C", 0.8333, 0.5, 0.4586], ["C", 0.0, 0.8333, 0.4586], ["C", 0.0, 0.3333, 0.4586], ["Si", 0.1667, 0.6667, 0.4188], ["Si", 0.3333, 0.0, 0.4188], ["Si", 0.1667, 0.1667, 0.4188], ["Si", 0.3333, 0.5, 0.4188], ["Si", 0.5, 0.8333, 0.4188], ["Si", 0.5, 0.3333, 0.4188], ["Si", 0.6667, 0.6667, 0.4188], ["Si", 0.8333, 0.0, 0.4188], ["Si", 0.6667, 0.1667, 0.4188], ["Si", 0.8333, 0.5, 0.4188], ["Si", 0.0, 0.8333, 0.4188], ["Si", 0.0, 0.3333, 0.4188], ["C", 1.0, 0.5, 0.4056], ["C", 0.1667, 0.8333, 0.4056], ["C", 0.0, 0.0, 0.4056], ["C", 0.1667, 0.3333, 0.4056], ["C", 0.3333, 0.6667, 0.4056], ["C", 0.3333, 0.1667, 0.4056], ["C", 0.5, 0.5, 0.4056], ["C", 0.6667, 0.8333, 0.4056], ["C", 0.5, 1.0, 0.4056], ["C", 0.6667, 0.3333, 0.4056], ["C", 0.8333, 0.6667, 0.4056], ["C", 0.8333, 0.1667, 0.4056], ["Si", 1.0, 0.5, 0.3657], ["Si", 0.1667, 0.8333, 0.3657], ["Si", 0.0, 0.0, 0.3657], ["Si", 0.1667, 0.3333, 0.3657], ["Si", 0.3333, 0.6667, 0.3657], ["Si", 0.3333, 0.1667, 0.3657], ["Si", 0.5, 0.5, 0.3657], ["Si", 0.6667, 0.8333, 0.3657], ["Si", 0.5, 1.0, 0.3657], ["Si", 0.6667, 0.3333, 0.3657], ["Si", 0.8333, 0.6667, 0.3657], ["Si", 0.8333, 0.1667, 0.3657], ["C", 0.1667, 0.6667, 0.3524], ["C", 0.3333, 0.0, 0.3524], ["C", 0.1667, 0.1667, 0.3524], ["C", 0.3333, 0.5, 0.3524], ["C", 0.5, 0.8333, 0.3524], ["C", 0.5, 0.3333, 0.3524], ["C", 0.6667, 0.6667, 0.3524], ["C", 0.8333, 0.0, 0.3524], ["C", 0.6667, 0.1667, 0.3524], ["C", 0.8333, 0.5, 0.3524], ["C", 0.0, 0.8333, 0.3524], ["C", 0.0, 0.3333, 0.3524], ["H", 0.1667, 0.6667, 0.3298], ["H", 0.3333, 0.0, 0.3298], ["H", 0.1667, 0.1667, 0.3298], ["H", 0.3333, 0.5, 0.3298], ["H", 0.5, 0.8333, 0.3298], ["H", 0.5, 0.3333, 0.3298], ["H", 0.6667, 0.6667, 0.3298], ["H", 0.8333, 0.0, 0.3298], ["H", 0.6667, 0.1667, 0.3298], ["H", 0.8333, 0.5, 0.3298], ["H", 0.0, 0.8333, 0.3298], ["H", 0.0, 0.3333, 0.3298], ["Si", 0.0049, 0.5066, 0.0007], ["Si", 0.1685, 0.8419, 0.9996], ["Si", 0.9985, 0.0106, 0.9958], ["Si", 0.1727, 0.3383, 0.9995], ["Si", 0.3367, 0.6729, 0.0006], ["Si", 0.3341, 0.1707, 0.0014], ["Si", 0.502, 0.5038, 0.0018], ["Si", 0.666, 0.8359, 0.0002], ["Si", 0.5013, 0.0007, 0.0018], ["Si", 0.6617, 0.3328, 0.0019], ["Si", 0.8374, 0.665, 0.9979], ["Si", 0.8296, 0.1763, 0.9978], ["C", 0.1697, 0.6741, 0.0131], ["C", 0.3352, 0.0043, 0.0133], ["C", 0.1646, 0.1681, 0.0129], ["C", 0.3345, 0.5052, 0.0137], ["C", 0.5016, 0.8351, 0.015], ["C", 0.4994, 0.3365, 0.015], ["C", 0.6723, 0.6704, 0.0119], ["C", 0.8329, 0.0074, 0.0108], ["C", 0.666, 0.1688, 0.0141], ["C", 0.834, 0.5004, 0.0133], ["C", 0.9983, 0.8394, 0.0108], ["C", 0.0028, 0.3366, 0.0115], ["Si", 0.1674, 0.6682, 0.0531], ["Si", 0.3335, 0.0006, 0.0533], ["Si", 0.1653, 0.1662, 0.0528], ["Si", 0.3332, 0.5008, 0.0534], ["Si", 0.5003, 0.8334, 0.0539], ["Si", 0.4997, 0.3337, 0.054], ["Si", 0.6683, 0.6675, 0.0527], ["Si", 0.8337, 0.0019, 0.0521], ["Si", 0.6669, 0.1667, 0.0536], ["Si", 0.8335, 0.5004, 0.0532], ["Si", 0.9993, 0.8349, 0.0521], ["Si", 0.0004, 0.3334, 0.0525], ["C", 0.1667, 0.5, 0.0663], ["C", 0.3333, 0.8333, 0.0663], ["C", 0.1667, 1.0, 0.0663], ["C", 0.3333, 0.3333, 0.0663], ["C", 0.5, 0.6667, 0.0663], ["C", 0.5, 0.1667, 0.0663], ["C", 0.6667, 0.5, 0.0663], ["C", 0.8333, 0.8333, 0.0663], ["C", 0.6667, 1.0, 0.0663], ["C", 0.8333, 0.3333, 0.0663], ["C", 0.0, 0.6667, 0.0663], ["C", 0.0, 0.1667, 0.0663], ["Si", 0.1667, 0.5, 0.1062], ["Si", 0.3333, 0.8333, 0.1062], ["Si", 0.1667, 1.0, 0.1062], ["Si", 0.3333, 0.3333, 0.1062], ["Si", 0.5, 0.6667, 0.1062], ["Si", 0.5, 0.1667, 0.1062], ["Si", 0.6667, 0.5, 0.1062], ["Si", 0.8333, 0.8333, 0.1062], ["Si", 0.6667, 1.0, 0.1062], ["Si", 0.8333, 0.3333, 0.1062], ["Si", 0.0, 0.6667, 0.1062], ["Si", 0.0, 0.1667, 0.1062], ["C", 0.1667, 0.6667, 0.1195], ["C", 0.3333, 0.0, 0.1195], ["C", 0.1667, 0.1667, 0.1195], ["C", 0.3333, 0.5, 0.1195], ["C", 0.5, 0.8333, 0.1195], ["C", 0.5, 0.3333, 0.1195], ["C", 0.6667, 0.6667, 0.1195], ["C", 0.8333, 0.0, 0.1195], ["C", 0.6667, 0.1667, 0.1195], ["C", 0.8333, 0.5, 0.1195], ["C", 0.0, 0.8333, 0.1195], ["C", 0.0, 0.3333, 0.1195], ["Si", 0.1667, 0.6667, 0.1594], ["Si", 0.3333, 0.0, 0.1594], ["Si", 0.1667, 0.1667, 0.1594], ["Si", 0.3333, 0.5, 0.1594], ["Si", 0.5, 0.8333, 0.1594], ["Si", 0.5, 0.3333, 0.1594], ["Si", 0.6667, 0.6667, 0.1594], ["Si", 0.8333, 0.0, 0.1594], ["Si", 0.6667, 0.1667, 0.1594], ["Si", 0.8333, 0.5, 0.1594], ["Si", 0.0, 0.8333, 0.1594], ["Si", 0.0, 0.3333, 0.1594], ["C", 1.0, 0.5, 0.1725], ["C", 0.1667, 0.8333, 0.1725], ["C", 0.0, 0.0, 0.1725], ["C", 0.1667, 0.3333, 0.1725], ["C", 0.3333, 0.6667, 0.1725], ["C", 0.3333, 0.1667, 0.1725], ["C", 0.5, 0.5, 0.1725], ["C", 0.6667, 0.8333, 0.1725], ["C", 0.5, 1.0, 0.1725], ["C", 0.6667, 0.3333, 0.1725], ["C", 0.8333, 0.6667, 0.1725], ["C", 0.8333, 0.1667, 0.1725], ["Si", 1.0, 0.5, 0.2125], ["Si", 0.1667, 0.8333, 0.2125], ["Si", 0.0, 0.0, 0.2125], ["Si", 0.1667, 0.3333, 0.2125], ["Si", 0.3333, 0.6667, 0.2125], ["Si", 0.3333, 0.1667, 0.2125], ["Si", 0.5, 0.5, 0.2125], ["Si", 0.6667, 0.8333, 0.2125], ["Si", 0.5, 1.0, 0.2125], ["Si", 0.6667, 0.3333, 0.2125], ["Si", 0.8333, 0.6667, 0.2125], ["Si", 0.8333, 0.1667, 0.2125], ["C", 0.1667, 0.6667, 0.2258], ["C", 0.3333, 0.0, 0.2258], ["C", 0.1667, 0.1667, 0.2258], ["C", 0.3333, 0.5, 0.2258], ["C", 0.5, 0.8333, 0.2258], ["C", 0.5, 0.3333, 0.2258], ["C", 0.6667, 0.6667, 0.2258], ["C", 0.8333, 0.0, 0.2258], ["C", 0.6667, 0.1667, 0.2258], ["C", 0.8333, 0.5, 0.2258], ["C", 0.0, 0.8333, 0.2258], ["C", 0.0, 0.3333, 0.2258], ["H", 0.1667, 0.6667, 0.2484], ["H", 0.3333, 0.0, 0.2484], ["H", 0.1667, 0.1667, 0.2484], ["H", 0.3333, 0.5, 0.2484], ["H", 0.5, 0.8333, 0.2484], ["H", 0.5, 0.3333, 0.2484], ["H", 0.6667, 0.6667, 0.2484], ["H", 0.8333, 0.0, 0.2484], ["H", 0.6667, 0.1667, 0.2484], ["H", 0.8333, 0.5, 0.2484], ["H", 0.0, 0.8333, 0.2484], ["H", 0.0, 0.3333, 0.2484], ["O", 0.4668, 0.3111, 0.658], ["O", 0.9424, 0.3508, 0.8187], ["Si", 0.3201, 0.0005, 0.6231], ["O", 0.3824, 0.3424, 0.9224], ["Si", 0.503, 0.8392, 0.9535], ["O", 0.3088, 0.0177, 0.6563], ["N", 0.9217, 0.5886, 0.7293], ["Nb", 0.5628, 0.0011, 0.8397], ["O", 0.8366, 0.6782, 0.6112], ["O", 0.3494, 0.5527, 0.8298], ["Si", 0.9954, 0.0339, 0.9255], ["O", 0.0143, 0.2307, 0.7046], ["O", 0.3194, 0.4482, 0.7409], ["O", 0.2085, 0.3706, 0.6147], ["Si", 0.2487, 0.378, 0.8238], ["O", 0.0065, 0.6489, 0.6649], ["O", 0.6574, 0.5214, 0.822], ["N", 0.5342, 0.7359, 0.7032], ["O", 0.0154, 0.5233, 0.9664], ["Nb", 0.252, 0.0623, 0.734], ["Si", 0.9194, 0.4336, 0.7407], ["O", 0.7442, 0.1521, 0.8611], ["N", 0.5616, 0.6236, 0.8983], ["O", 0.327, 0.9517, 0.9203], ["Si", 0.4275, 0.6886, 0.8078], ["O", 0.6896, 0.0704, 0.8065], ["Nb", 0.5296, 0.3394, 0.8395], ["O", 0.993, 0.0365, 0.9611], ["O", 0.074, 0.0675, 0.7369], ["Si", 0.8882, 0.2509, 0.6887], ["O", 0.1719, 0.86, 0.9657], ["O", 0.3527, 0.652, 0.6115], ["O", 0.6061, 0.4822, 0.7322], ["O", 0.9913, 0.371, 0.8859], ["Si", 0.4044, 0.7068, 0.6801], ["O", 0.7743, 0.6518, 0.7733], ["Si", 0.9373, 0.5796, 0.9445], ["O", 0.2681, 0.4517, 0.8917], ["O", 0.782, 0.1343, 0.614], ["Si", 0.6406, 0.606, 0.7953], ["N", 0.5042, 0.4976, 0.6166], ["O", 0.8308, 0.4244, 0.9278], ["O", 0.6432, 0.8317, 0.9657], ["Si", 0.229, 0.4838, 0.7649], ["O", 0.8357, 0.9247, 0.9131], ["Nb", 0.7293, 0.8482, 0.7029], ["O", 0.1787, 0.8542, 0.6112], ["O", 0.3761, 0.2419, 0.7524], ["Si", 0.3538, 0.5157, 0.628], ["O", 0.8128, 0.2022, 0.9634], ["Si", 0.4856, 0.0035, 0.9074], ["O", 0.8081, 0.7497, 0.7217], ["Si", 0.588, 0.4103, 0.6346], ["O", 0.0586, 0.1822, 0.906], ["O", 0.0891, 0.48, 0.7487], ["O", 0.8106, 0.3645, 0.7674], ["Si", 0.4386, 0.1596, 0.6722], ["O", 0.6245, 0.875, 0.8597], ["O", 0.4622, 0.9971, 0.8736], ["Nb", 0.8327, 0.8377, 0.6294], ["O", 0.586, 0.1583, 0.6626], ["O", 0.4921, 0.852, 0.659], ["Si", 0.4209, 0.4547, 0.8964], ["O", 0.6446, 0.3156, 0.9676], ["O", 0.9678, 0.5046, 0.6157], ["O", 0.4899, 0.4851, 0.9677], ["O", 0.6322, 0.3286, 0.6106], ["N", 0.8162, 0.8445, 0.6661], ["Si", 0.7227, 0.2642, 0.9449], ["Si", 0.1099, 0.3181, 0.8833], ["O", 0.2585, 0.6995, 0.6941], ["O", 0.6709, 0.8446, 0.6122], ["O", 0.841, 0.3165, 0.7151], ["O", 0.0511, 0.7013, 0.923], ["O", 0.354, 0.3065, 0.8218], ["O", 0.9527, 0.1989, 0.7632], ["O", 0.7978, 0.0072, 0.7281], ["Nb", 0.6464, 0.818, 0.8959], ["O", 0.2527, 0.9295, 0.7544], ["Nb", 0.6278, 0.0317, 0.6431], ["O", 0.9264, 0.3717, 0.6637], ["Nb", 0.8462, 0.2387, 0.7915], ["N", 0.5207, 0.8687, 0.9184], ["O", 0.5978, 0.7285, 0.8032], ["Si", 0.3512, 0.3399, 0.9548], ["N", 0.6362, 0.1711, 0.9154], ["O", 0.3574, 0.6968, 0.9659], ["O", 0.4014, 0.1372, 0.7044], ["O", 0.9943, 0.0019, 0.6121], ["Nb", 0.0856, 0.7098, 0.7012], ["Si", 0.7743, 0.6095, 0.7401], ["O", 0.3223, 0.1437, 0.6096], ["O", 0.5058, 0.9836, 0.9673], ["Si", 0.905, 0.4961, 0.6479], ["Si", 0.4502, 0.4141, 0.7494], ["O", 0.5278, 0.1703, 0.8297], ["O", 0.3373, 0.19, 0.9671], ["N", 0.4776, 0.0037, 0.6131], ["O", 0.7453, 0.4835, 0.6512], ["O", 0.7141, 0.3935, 0.8645], ["O", 0.1853, 0.3717, 0.7919], ["O", 0.2049, 0.3431, 0.9652], ["O", 0.8517, 0.6448, 0.9633], ["O", 0.3351, 0.6434, 0.7783], ["Si", 0.9661, 0.1302, 0.7337], ["Si", 0.1644, 0.8718, 0.9318], ["O", 0.0988, 0.967, 0.9195], ["O", 0.4953, 0.486, 0.78], ["O", 0.7792, 0.0928, 0.6739], ["O", 0.1273, 0.8906, 0.7029], ["O", 0.4297, 0.8321, 0.8198], ["Nb", 0.7868, 0.3, 0.8843], ["O", 0.3544, 0.5589, 0.6607], ["O", 0.1335, 0.2924, 0.8496], ["O", 0.4496, 0.3607, 0.8728]]}, "structure_after_r2scan": {"lattice_angstrom": [[9.228, 5.328, 0.0], [-9.228, 5.328, 0.0], [0.0, 0.0, 47.4]], "sites_fractional": [["Si", 0.9923, 0.4979, 0.5821], ["Si", 0.1654, 0.8325, 0.5769], ["Si", 0.0011, 0.0031, 0.5773], ["Si", 0.1719, 0.3379, 0.5802], ["Si", 0.3354, 0.6638, 0.578], ["Si", 0.3305, 0.1639, 0.5759], ["Si", 0.5026, 0.4979, 0.5789], ["Si", 0.664, 0.8341, 0.5772], ["Si", 0.4963, 0.0, 0.5775], ["Si", 0.6591, 0.3298, 0.5769], ["Si", 0.8332, 0.6664, 0.5766], ["Si", 0.8235, 0.1601, 0.5802], ["C", 0.1634, 0.6619, 0.5669], ["C", 0.3307, 0.9976, 0.5629], ["C", 0.1656, 0.1698, 0.5651], ["C", 0.3357, 0.499, 0.5645], ["C", 0.4984, 0.8334, 0.5648], ["C", 0.4964, 0.3323, 0.5638], ["C", 0.6656, 0.6667, 0.565], ["C", 0.832, 0.0002, 0.5649], ["C", 0.6645, 0.1662, 0.5647], ["C", 0.8307, 0.4978, 0.5654], ["C", 0.9997, 0.834, 0.5644], ["C", 0.9972, 0.3315, 0.569], ["Si", 0.1656, 0.665, 0.5259], ["Si", 0.3332, 0.9994, 0.5242], ["Si", 0.1663, 0.1677, 0.5251], ["Si", 0.334, 0.4993, 0.5251], ["Si", 0.4997, 0.8333, 0.525], ["Si", 0.4991, 0.3335, 0.5246], ["Si", 0.6658, 0.6664, 0.525], ["Si", 0.8331, 0.0004, 0.5251], ["Si", 0.6664, 0.1664, 0.5251], ["Si", 0.8334, 0.4994, 0.5253], ["Si", 0.0001, 0.8337, 0.5247], ["Si", 0.9993, 0.333, 0.5266], ["C", 0.1667, 0.5, 0.5119], ["C", 0.3333, 0.8333, 0.5119], ["C", 0.1667, 1.0, 0.5119], ["C", 0.3333, 0.3333, 0.5119], ["C", 0.5, 0.6667, 0.5119], ["C", 0.5, 0.1667, 0.5119], ["C", 0.6667, 0.5, 0.5119], ["C", 0.8333, 0.8333, 0.5119], ["C", 0.6667, 1.0, 0.5119], ["C", 0.8333, 0.3333, 0.5119], ["C", 0.0, 0.6667, 0.5119], ["C", 0.0, 0.1667, 0.5119], ["Si", 0.1667, 0.5, 0.4719], ["Si", 0.3333, 0.8333, 0.4719], ["Si", 0.1667, 1.0, 0.4719], ["Si", 0.3333, 0.3333, 0.4719], ["Si", 0.5, 0.6667, 0.4719], ["Si", 0.5, 0.1667, 0.4719], ["Si", 0.6667, 0.5, 0.4719], ["Si", 0.8333, 0.8333, 0.4719], ["Si", 0.6667, 1.0, 0.4719], ["Si", 0.8333, 0.3333, 0.4719], ["Si", 0.0, 0.6667, 0.4719], ["Si", 0.0, 0.1667, 0.4719], ["C", 0.1667, 0.6667, 0.4586], ["C", 0.3333, 0.0, 0.4586], ["C", 0.1667, 0.1667, 0.4586], ["C", 0.3333, 0.5, 0.4586], ["C", 0.5, 0.8333, 0.4586], ["C", 0.5, 0.3333, 0.4586], ["C", 0.6667, 0.6667, 0.4586], ["C", 0.8333, 0.0, 0.4586], ["C", 0.6667, 0.1667, 0.4586], ["C", 0.8333, 0.5, 0.4586], ["C", 0.0, 0.8333, 0.4586], ["C", 0.0, 0.3333, 0.4586], ["Si", 0.1667, 0.6667, 0.4188], ["Si", 0.3333, 0.0, 0.4188], ["Si", 0.1667, 0.1667, 0.4188], ["Si", 0.3333, 0.5, 0.4188], ["Si", 0.5, 0.8333, 0.4188], ["Si", 0.5, 0.3333, 0.4188], ["Si", 0.6667, 0.6667, 0.4188], ["Si", 0.8333, 0.0, 0.4188], ["Si", 0.6667, 0.1667, 0.4188], ["Si", 0.8333, 0.5, 0.4188], ["Si", 0.0, 0.8333, 0.4188], ["Si", 0.0, 0.3333, 0.4188], ["C", 1.0, 0.5, 0.4056], ["C", 0.1667, 0.8333, 0.4056], ["C", 0.0, 0.0, 0.4056], ["C", 0.1667, 0.3333, 0.4056], ["C", 0.3333, 0.6667, 0.4056], ["C", 0.3333, 0.1667, 0.4056], ["C", 0.5, 0.5, 0.4056], ["C", 0.6667, 0.8333, 0.4056], ["C", 0.5, 1.0, 0.4056], ["C", 0.6667, 0.3333, 0.4056], ["C", 0.8333, 0.6667, 0.4056], ["C", 0.8333, 0.1667, 0.4056], ["Si", 1.0, 0.5, 0.3657], ["Si", 0.1667, 0.8333, 0.3657], ["Si", 0.0, 0.0, 0.3657], ["Si", 0.1667, 0.3333, 0.3657], ["Si", 0.3333, 0.6667, 0.3657], ["Si", 0.3333, 0.1667, 0.3657], ["Si", 0.5, 0.5, 0.3657], ["Si", 0.6667, 0.8333, 0.3657], ["Si", 0.5, 1.0, 0.3657], ["Si", 0.6667, 0.3333, 0.3657], ["Si", 0.8333, 0.6667, 0.3657], ["Si", 0.8333, 0.1667, 0.3657], ["C", 0.1667, 0.6667, 0.3524], ["C", 0.3333, 0.0, 0.3524], ["C", 0.1667, 0.1667, 0.3524], ["C", 0.3333, 0.5, 0.3524], ["C", 0.5, 0.8333, 0.3524], ["C", 0.5, 0.3333, 0.3524], ["C", 0.6667, 0.6667, 0.3524], ["C", 0.8333, 0.0, 0.3524], ["C", 0.6667, 0.1667, 0.3524], ["C", 0.8333, 0.5, 0.3524], ["C", 0.0, 0.8333, 0.3524], ["C", 0.0, 0.3333, 0.3524], ["H", 0.1667, 0.6667, 0.3298], ["H", 0.3333, 0.0, 0.3298], ["H", 0.1667, 0.1667, 0.3298], ["H", 0.3333, 0.5, 0.3298], ["H", 0.5, 0.8333, 0.3298], ["H", 0.5, 0.3333, 0.3298], ["H", 0.6667, 0.6667, 0.3298], ["H", 0.8333, 0.0, 0.3298], ["H", 0.6667, 0.1667, 0.3298], ["H", 0.8333, 0.5, 0.3298], ["H", 0.0, 0.8333, 0.3298], ["H", 0.0, 0.3333, 0.3298], ["Si", 0.005, 0.5028, 0.001], ["Si", 0.1694, 0.8379, 0.9997], ["Si", 0.9999, 0.0064, 0.9964], ["Si", 0.1732, 0.3349, 0.9995], ["Si", 0.3368, 0.6695, 0.0009], ["Si", 0.3344, 0.1671, 0.0018], ["Si", 0.502, 0.5003, 0.0016], ["Si", 0.667, 0.8325, 0.0006], ["Si", 0.502, 0.9973, 0.0017], ["Si", 0.6622, 0.3291, 0.0016], ["Si", 0.8381, 0.6609, 0.9977], ["Si", 0.8304, 0.1725, 0.9981], ["C", 0.1697, 0.6707, 0.0133], ["C", 0.3359, 0.0009, 0.0134], ["C", 0.165, 0.1652, 0.0132], ["C", 0.335, 0.5024, 0.0138], ["C", 0.5023, 0.8324, 0.0152], ["C", 0.5006, 0.3338, 0.0149], ["C", 0.6729, 0.667, 0.0119], ["C", 0.8339, 0.0043, 0.011], ["C", 0.6662, 0.1657, 0.0142], ["C", 0.8339, 0.4969, 0.0133], ["C", 0.9992, 0.8358, 0.0108], ["C", 0.0034, 0.3335, 0.0117], ["Si", 0.1675, 0.6677, 0.0531], ["Si", 0.3337, 0.0001, 0.0533], ["Si", 0.1654, 0.1658, 0.0529], ["Si", 0.3332, 0.5004, 0.0533], ["Si", 0.5003, 0.833, 0.0539], ["Si", 0.5001, 0.3333, 0.0539], ["Si", 0.6683, 0.6666, 0.0526], ["Si", 0.8338, 0.0014, 0.0521], ["Si", 0.6667, 0.1661, 0.0535], ["Si", 0.8332, 0.4996, 0.053], ["Si", 0.9993, 0.8341, 0.052], ["Si", 0.0006, 0.3327, 0.0525], ["C", 0.1667, 0.5, 0.0663], ["C", 0.3333, 0.8333, 0.0663], ["C", 0.1667, 1.0, 0.0663], ["C", 0.3333, 0.3333, 0.0663], ["C", 0.5, 0.6667, 0.0663], ["C", 0.5, 0.1667, 0.0663], ["C", 0.6667, 0.5, 0.0663], ["C", 0.8333, 0.8333, 0.0663], ["C", 0.6667, 1.0, 0.0663], ["C", 0.8333, 0.3333, 0.0663], ["C", 0.0, 0.6667, 0.0663], ["C", 0.0, 0.1667, 0.0663], ["Si", 0.1667, 0.5, 0.1062], ["Si", 0.3333, 0.8333, 0.1062], ["Si", 0.1667, 1.0, 0.1062], ["Si", 0.3333, 0.3333, 0.1062], ["Si", 0.5, 0.6667, 0.1062], ["Si", 0.5, 0.1667, 0.1062], ["Si", 0.6667, 0.5, 0.1062], ["Si", 0.8333, 0.8333, 0.1062], ["Si", 0.6667, 1.0, 0.1062], ["Si", 0.8333, 0.3333, 0.1062], ["Si", 0.0, 0.6667, 0.1062], ["Si", 0.0, 0.1667, 0.1062], ["C", 0.1667, 0.6667, 0.1195], ["C", 0.3333, 0.0, 0.1195], ["C", 0.1667, 0.1667, 0.1195], ["C", 0.3333, 0.5, 0.1195], ["C", 0.5, 0.8333, 0.1195], ["C", 0.5, 0.3333, 0.1195], ["C", 0.6667, 0.6667, 0.1195], ["C", 0.8333, 0.0, 0.1195], ["C", 0.6667, 0.1667, 0.1195], ["C", 0.8333, 0.5, 0.1195], ["C", 0.0, 0.8333, 0.1195], ["C", 0.0, 0.3333, 0.1195], ["Si", 0.1667, 0.6667, 0.1594], ["Si", 0.3333, 0.0, 0.1594], ["Si", 0.1667, 0.1667, 0.1594], ["Si", 0.3333, 0.5, 0.1594], ["Si", 0.5, 0.8333, 0.1594], ["Si", 0.5, 0.3333, 0.1594], ["Si", 0.6667, 0.6667, 0.1594], ["Si", 0.8333, 0.0, 0.1594], ["Si", 0.6667, 0.1667, 0.1594], ["Si", 0.8333, 0.5, 0.1594], ["Si", 0.0, 0.8333, 0.1594], ["Si", 0.0, 0.3333, 0.1594], ["C", 1.0, 0.5, 0.1725], ["C", 0.1667, 0.8333, 0.1725], ["C", 0.0, 0.0, 0.1725], ["C", 0.1667, 0.3333, 0.1725], ["C", 0.3333, 0.6667, 0.1725], ["C", 0.3333, 0.1667, 0.1725], ["C", 0.5, 0.5, 0.1725], ["C", 0.6667, 0.8333, 0.1725], ["C", 0.5, 1.0, 0.1725], ["C", 0.6667, 0.3333, 0.1725], ["C", 0.8333, 0.6667, 0.1725], ["C", 0.8333, 0.1667, 0.1725], ["Si", 1.0, 0.5, 0.2125], ["Si", 0.1667, 0.8333, 0.2125], ["Si", 0.0, 0.0, 0.2125], ["Si", 0.1667, 0.3333, 0.2125], ["Si", 0.3333, 0.6667, 0.2125], ["Si", 0.3333, 0.1667, 0.2125], ["Si", 0.5, 0.5, 0.2125], ["Si", 0.6667, 0.8333, 0.2125], ["Si", 0.5, 1.0, 0.2125], ["Si", 0.6667, 0.3333, 0.2125], ["Si", 0.8333, 0.6667, 0.2125], ["Si", 0.8333, 0.1667, 0.2125], ["C", 0.1667, 0.6667, 0.2258], ["C", 0.3333, 0.0, 0.2258], ["C", 0.1667, 0.1667, 0.2258], ["C", 0.3333, 0.5, 0.2258], ["C", 0.5, 0.8333, 0.2258], ["C", 0.5, 0.3333, 0.2258], ["C", 0.6667, 0.6667, 0.2258], ["C", 0.8333, 0.0, 0.2258], ["C", 0.6667, 0.1667, 0.2258], ["C", 0.8333, 0.5, 0.2258], ["C", 0.0, 0.8333, 0.2258], ["C", 0.0, 0.3333, 0.2258], ["H", 0.1667, 0.6667, 0.2484], ["H", 0.3333, 0.0, 0.2484], ["H", 0.1667, 0.1667, 0.2484], ["H", 0.3333, 0.5, 0.2484], ["H", 0.5, 0.8333, 0.2484], ["H", 0.5, 0.3333, 0.2484], ["H", 0.6667, 0.6667, 0.2484], ["H", 0.8333, 0.0, 0.2484], ["H", 0.6667, 0.1667, 0.2484], ["H", 0.8333, 0.5, 0.2484], ["H", 0.0, 0.8333, 0.2484], ["H", 0.0, 0.3333, 0.2484], ["O", 0.4749, 0.3087, 0.6583], ["O", 0.9511, 0.315, 0.8193], ["Si", 0.3203, 0.9965, 0.6228], ["O", 0.385, 0.3285, 0.9227], ["Si", 0.5044, 0.8315, 0.9538], ["O", 0.31, 0.0144, 0.6559], ["N", 0.9314, 0.5643, 0.7309], ["Nb", 0.5697, 0.9734, 0.8398], ["O", 0.8335, 0.6741, 0.6114], ["O", 0.3561, 0.5242, 0.83], ["Si", 0.0012, 0.0243, 0.9264], ["O", 0.0137, 0.2013, 0.7034], ["O", 0.3224, 0.3983, 0.7423], ["O", 0.2084, 0.3657, 0.6145], ["Si", 0.2562, 0.3488, 0.8249], ["O", 0.0128, 0.6251, 0.6694], ["O", 0.6684, 0.4963, 0.8224], ["N", 0.5321, 0.7113, 0.7029], ["O", 0.0156, 0.5166, 0.9668], ["Nb", 0.2441, 0.0227, 0.7304], ["Si", 0.9322, 0.4102, 0.7412], ["O", 0.7491, 0.1238, 0.8628], ["N", 0.5732, 0.6116, 0.9021], ["O", 0.3309, 0.9389, 0.92], ["Si", 0.4332, 0.6577, 0.8074], ["O", 0.6999, 0.0428, 0.8075], ["Nb", 0.5416, 0.3173, 0.8405], ["O", 0.996, 0.029, 0.9616], ["O", 0.0788, 0.0413, 0.7364], ["Si", 0.8913, 0.2315, 0.6881], ["O", 0.1758, 0.8518, 0.9658], ["O", 0.3546, 0.6472, 0.6117], ["O", 0.6068, 0.4298, 0.7336], ["O", 0.0024, 0.3567, 0.8864], ["Si", 0.406, 0.695, 0.6799], ["O", 0.7752, 0.6185, 0.7723], ["Si", 0.9373, 0.5696, 0.9444], ["O", 0.2816, 0.4406, 0.8909], ["O", 0.7814, 0.1294, 0.614], ["Si", 0.6435, 0.5693, 0.7946], ["N", 0.5053, 0.4927, 0.617], ["O", 0.8332, 0.4137, 0.9277], ["O", 0.6442, 0.8252, 0.9663], ["Si", 0.2356, 0.4447, 0.7652], ["O", 0.8409, 0.9178, 0.914], ["Nb", 0.7273, 0.8123, 0.7026], ["O", 0.1775, 0.8513, 0.6114], ["O", 0.3707, 0.1846, 0.7543], ["Si", 0.354, 0.5092, 0.6277], ["O", 0.8138, 0.196, 0.9637], ["Si", 0.4897, 0.9889, 0.907], ["O", 0.7941, 0.6995, 0.7198], ["Si", 0.5948, 0.409, 0.6347], ["O", 0.0699, 0.1738, 0.9076], ["O", 0.0992, 0.4474, 0.749], ["O", 0.825, 0.3403, 0.7685], ["Si", 0.4419, 0.1543, 0.6713], ["O", 0.6275, 0.8471, 0.8598], ["O", 0.4659, 0.9743, 0.8733], ["Nb", 0.8352, 0.8361, 0.6289], ["O", 0.5858, 0.1446, 0.6638], ["O", 0.4938, 0.8406, 0.6593], ["Si", 0.434, 0.4434, 0.8969], ["O", 0.645, 0.3084, 0.9673], ["O", 0.9719, 0.5003, 0.6167], ["O", 0.4886, 0.479, 0.9676], ["O", 0.6338, 0.3246, 0.6107], ["N", 0.8175, 0.8305, 0.6659], ["Si", 0.7228, 0.2549, 0.9448], ["Si", 0.122, 0.305, 0.8839], ["O", 0.2674, 0.6958, 0.695], ["O", 0.6706, 0.8419, 0.6128], ["O", 0.8486, 0.2919, 0.716], ["O", 0.0539, 0.6903, 0.9231], ["O", 0.3606, 0.2764, 0.8244], ["O", 0.9593, 0.1683, 0.7625], ["O", 0.8011, 0.9728, 0.7277], ["Nb", 0.6522, 0.8038, 0.8971], ["O", 0.2247, 0.851, 0.7408], ["Nb", 0.6287, 0.02, 0.6428], ["O", 0.9248, 0.3518, 0.6634], ["Nb", 0.8553, 0.2089, 0.7914], ["N", 0.5245, 0.8554, 0.9187], ["O", 0.6002, 0.6917, 0.8021], ["Si", 0.3511, 0.3328, 0.9548], ["N", 0.639, 0.1579, 0.9154], ["O", 0.3578, 0.6914, 0.9663], ["O", 0.3952, 0.1317, 0.7034], ["O", 0.9963, 0.0018, 0.6123], ["Nb", 0.1009, 0.7116, 0.7049], ["Si", 0.7734, 0.568, 0.7396], ["O", 0.3232, 0.1407, 0.6098], ["O", 0.5085, 0.9774, 0.9673], ["Si", 0.9116, 0.4861, 0.6495], ["Si", 0.4505, 0.3598, 0.7509], ["O", 0.5418, 0.1485, 0.8303], ["O", 0.3367, 0.1839, 0.9676], ["N", 0.4769, 0.998, 0.6135], ["O", 0.7519, 0.4765, 0.6516], ["O", 0.7284, 0.3729, 0.8643], ["O", 0.191, 0.3364, 0.7929], ["O", 0.2059, 0.3376, 0.9652], ["O", 0.8529, 0.637, 0.9631], ["O", 0.3418, 0.6062, 0.7779], ["Si", 0.967, 0.1012, 0.7324], ["Si", 0.1687, 0.8602, 0.9318], ["O", 0.1024, 0.9556, 0.9203], ["O", 0.4996, 0.4365, 0.7811], ["O", 0.7767, 0.0769, 0.6734], ["O", 0.1165, 0.8842, 0.6972], ["O", 0.4374, 0.803, 0.8192], ["Nb", 0.797, 0.2786, 0.8846], ["O", 0.3485, 0.5465, 0.6605], ["O", 0.1417, 0.2678, 0.8509], ["O", 0.475, 0.3563, 0.874]]}, "definitions": "The barrier for holes is the channel's valence edge less the insulator's, and that for electrons is the insulator's conduction edge less the channel's. By our own rule, the glass's valence edge passes over one filled level for every 20 anions, which in oxides usually puts it 0.2 to 0.7 eV under the highest, and with nitrogen can put it further. Its conduction edge passes over up to as many empty levels that are spread over fewer than ten atoms.", "run_times": ["r²SCAN and HSE06 on the channel's crystal (8 atoms): 8 s on 16 vCPUs (Intel Xeon).", "melt, quench and vibrations of the glass with PET-MAD, 6 runs (110 atoms): 2,064 to 2,409 s each on 4 vCPUs (AMD EPYC).", "r²SCAN relaxation of the glass in the DFT code, 6 runs (110 atoms): 165 to 883 s each on 16 vCPUs (AMD EPYC, Intel Xeon).", "levels of the glass in the DFT code, once with HSE06 and twice with dielectric-dependent PBE0, 6 runs (110 atoms): 174 to 503 s each on 16 vCPUs (AMD EPYC, Intel Xeon).", "melt and quench of the insulator on the channel with PET-MAD, 10 runs (283 atoms): 642 to 3,056 s each on 16 vCPUs (AMD EPYC, Intel Xeon).", "r²SCAN relaxation of the stack in the DFT code, 10 runs (379 atoms): 185 to 253 s each on 16 vCPUs (AMD EPYC)."]}